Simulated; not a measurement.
{"material": "amorphous SiO₂/largely crystalline HfO₂ with an oxide layer of 75% Tc and 25% Na", "family": "dipole layers between amorphous silica and largely crystalline hafnia", "design": {"dopant": "Na", "codopant": "Tc", "share": 75}, "added_cations_1e14_per_cm2": {"Na": 1.81, "Tc": 5.44}, "method": "Learned potentials made this structure. NEP89 quenched the two films, and PET-MAD relaxed them, and then, with every mass set to 25 u, melted the middle of the stack at 5000 K, held it at 3200 K for 4.5 ps, cooled it to 1400 K in 9 ps and then to 100 K, and relaxed it. r²SCAN at 500 eV (PAW, Γ point, dipole correction) then relaxed it for up to 12 steps, towards 0.12 eV/Å. Atoms tagged 0 stayed where the potentials put them, and those tagged 2 moved as one body. The undoped stacks' and crystalline oxides' values were calculated beforehand in the DFT code, with the same PAW files. A threshold shift is the vacuum step of a blank, which is the same stack with a layer of HfO₂, less this stack's. In trials with Tc alone, no chain of bonds joined the silica to the hafnia in 8 of 11 cells. The shift of such a cell is that of two separate faces with the oxide between them, and not of a bonded gate stack.", "check_against_measurements": "This method missed its check: for six elements, differences between mean shifts were 0.32 V off, where 0.25 was allowed and predicting no change gives 0.44. That supports a large change's direction, and not its size. The other quantities are unchecked. No measured shift was compared for Na. No measured shift was compared for Tc.", "limits": "There is no silicon channel, gate metal or fixed charge, and the layer was put at the interface by hand. The potentials have no explicit long-range electrostatics. PET-MAD's energies favour large dipoles more than r²SCAN's do, so it probably exaggerates differences between layers. The slab's free faces can set its gap. The melt's height is fixed by an assumed volume for each oxide, which the added thickness mostly repeats.", "note": "This is one small glass. Its step scatters from glass to glass by 0.6 to 1.2 V, depending on the layer, so only the mean of many is a prediction. A state's shares are as the DFT code divides it among the atoms, and another division would give other shares.", "zero_of_the_shifts": "The blank only adds HfO₂ to HfO₂, which should shift nothing, yet its vacuum step lies 0.26 ± 0.05 V from that of the stack with no layer, for an unknown cause. So the zero of these shifts is unsure by about that much, and those from the blank were mostly more negative than the measured ones.", "r2SCAN": {"vacuum_step_hafnia_less_silica_eV": -1.188, "slab_gap_eV": 1.609, "highest_filled_state_shares": {"Si": 0.0, "O": 0.91, "Hf": 0.06, "Na": 0.0, "Tc": 0.03}, "lowest_empty_state_shares": {"Si": 0.0, "O": 0.48, "Hf": 0.03, "Na": 0.0, "Tc": 0.49}, "threshold_shift_V": -0.208, "largest_force_left_eV_per_angstrom": 0.318, "dopants": {"Na": {"effective_coordination_number": 3.99, "oxygen_bond_angstrom": 2.387, "share_of_its_oxygens_on_Si": 0.0, "share_of_its_oxygens_on_Hf": 0.22}, "Tc": {"effective_coordination_number": 3.94, "oxygen_bond_angstrom": 1.722, "share_of_its_oxygens_on_Si": 0.0, "share_of_its_oxygens_on_Hf": 0.4}}, "Si_O_Si_bridges": 48, "oxygens_on_one_Si": 0, "O_O_bonds": 0}, "structure_from_the_learned_potentials": {"cell_angstrom": [10.5, 10.5, 31.0], "elements": "Si O O Si O O O O O O O O O O Si O O O O Si O Si O Si O O O Si O O Si O Si Si O O O O O Si O O Si Si Si Si Si O O O O O O Si Si O O O Si Si Si Si O O O O O O Si Si O O O O Hf O O Hf Hf O O Hf O O O O O Hf Hf O O Hf Hf O O Hf O O O O O Hf O O O Hf Hf Hf O O Hf O O O Hf O O O O O O O O Hf O Hf Hf Hf Hf O O O O O O O O Hf Hf Hf Hf O O O Na Tc O O O O Tc Tc O O O O O O O O O Na Tc O Tc O O O O O Tc O O O", "tags": "100111110011010010000000101011011001100100010100000110010011110011111001221221222221111112221121211121212221121212221122112211212111221212221111111111111111111111111111111111", "positions_angstrom": [[5.401, 5.216, 9.743], [6.033, 1.217, 6.149], [3.886, 8.082, 8.464], [3.234, 4.338, 11.641], [1.312, 1.174, 11.822], [0.232, 6.639, 11.609], [10.29, 0.391, 9.671], [6.793, 4.552, 10.291], [4.447, 2.524, 7.875], [1.002, 2.716, 5.112], [3.404, 2.85, 12.28], [7.582, 2.183, 11.083], [8.086, 0.843, 7.834], [1.313, 7.858, 9.48], [3.244, 1.565, 8.405], [6.092, 9.52, 7.681], [1.614, 4.481, 11.508], [9.304, 9.105, 7.883], [6.905, 5.936, 5.877], [1.547, 9.244, 5.716], [5.449, 5.414, 8.127], [9.769, 4.477, 8.344], [0.288, 3.91, 7.244], [2.596, 6.413, 5.838], [6.506, 0.035, 12.241], [10.462, 9.365, 5.436], [7.906, 10.147, 10.087], [6.982, 0.121, 6.851], [3.872, 5.592, 12.536], [4.07, 4.382, 10.23], [2.14, 1.703, 5.726], [9.304, 4.292, 11.446], [4.23, 7.04, 11.786], [4.805, 9.402, 8.652], [7.857, 9.764, 5.782], [8.846, 3.367, 9.086], [2.742, 7.626, 11.535], [8.753, 5.523, 7.654], [1.642, 5.239, 5.24], [2.883, 1.487, 11.543], [5.622, 3.816, 5.976], [9.032, 7.354, 5.82], [8.516, 5.862, 6.09], [7.789, 0.599, 11.415], [4.952, 2.414, 6.324], [0.12, 0.209, 11.294], [9.152, 8.893, 6.248], [4.192, 6.049, 5.819], [2.104, 0.169, 5.174], [2.278, 7.878, 5.134], [9.487, 4.816, 5.229], [2.913, 1.797, 9.948], [0.604, 9.203, 11.612], [5.515, 5.344, 6.492], [2.284, 7.912, 8.216], [5.217, 9.524, 10.193], [2.138, 6.531, 7.394], [2.01, 1.713, 7.363], [8.951, 10.378, 8.854], [1.209, 7.822, 11.081], [0.178, 5.109, 11.058], [8.105, 3.607, 10.519], [3.814, 0.082, 8.242], [1.738, 9.137, 7.319], [0.184, 5.199, 9.45], [9.251, 0.491, 12.128], [5.178, 6.643, 10.521], [3.838, 0.262, 12.018], [5.13, 9.791, 11.782], [0.465, 4.179, 5.654], [3.65, 2.209, 5.377], [4.964, 8.318, 12.508], [7.292, 10.1, 25.822], [2.045, 3.089, 25.839], [7.687, 8.306, 21.758], [2.045, 10.093, 25.827], [4.488, 6.586, 25.888], [2.162, 8.519, 21.702], [5.917, 3.089, 24.348], [9.732, 3.093, 25.885], [7.292, 3.096, 25.815], [0.672, 10.094, 24.355], [9.734, 6.596, 25.879], [1.36, 6.684, 22.227], [9.86, 10.003, 18.284], [8.69, 10.082, 21.792], [5.785, 6.399, 18.359], [7.227, 5.074, 18.284], [7.476, 4.684, 21.742], [2.044, 6.596, 25.838], [4.488, 3.084, 25.883], [0.674, 3.095, 24.364], [2.07, 4.827, 21.785], [8.678, 3.09, 21.97], [10.057, 4.844, 24.07], [4.879, 10.03, 20.613], [2.081, 8.341, 23.876], [0.855, 10.145, 22.262], [6.205, 10.068, 22.232], [9.446, 8.182, 20.494], [7.329, 8.343, 23.871], [10.234, 10.2, 20.337], [10.055, 8.345, 24.064], [3.881, 8.05, 20.741], [2.084, 4.846, 23.883], [8.587, 8.344, 25.453], [3.336, 1.336, 25.461], [7.548, 1.295, 21.685], [9.568, 3.765, 15.068], [7.33, 4.851, 23.866], [2.291, 1.292, 21.764], [4.487, 10.086, 25.886], [8.709, 6.331, 21.653], [9.734, 10.094, 25.878], [8.584, 1.344, 25.45], [7.327, 1.344, 23.864], [0.911, 1.391, 20.299], [6.17, 6.47, 22.113], [10.056, 1.347, 24.066], [4.801, 1.337, 24.064], [3.457, 10.105, 22.1], [8.89, 1.426, 20.088], [4.806, 4.84, 24.073], [3.336, 8.336, 25.461], [6.092, 3.095, 22.208], [5.144, 6.604, 20.282], [8.584, 4.844, 25.453], [4.761, 2.944, 20.523], [5.918, 10.09, 24.353], [0.878, 3.075, 22.198], [3.352, 3.078, 21.928], [8.708, 4.552, 19.707], [2.08, 1.348, 23.876], [4.804, 8.338, 24.07], [4.392, 9.594, 18.581], [7.294, 6.595, 25.832], [0.375, 4.961, 20.621], [0.675, 6.594, 24.361], [5.923, 6.59, 24.358], [3.339, 4.837, 25.466], [10.128, 2.992, 20.487], [8.555, 6.71, 18.623], [6.406, 8.389, 20.271], [8.845, 1.141, 16.174], [2.538, 6.139, 15.462], [9.186, 5.4, 15.129], [7.913, 5.671, 16.382], [6.628, 3.404, 17.295], [4.851, 1.799, 15.758], [1.396, 9.131, 20.022], [2.301, 3.744, 17.761], [5.704, 3.243, 15.746], [2.604, 0.259, 16.703], [6.739, 3.254, 14.419], [0.834, 3.32, 18.596], [3.788, 3.256, 18.574], [6.098, 1.329, 20.303], [0.154, 6.23, 15.429], [8.624, 8.864, 15.979], [2.214, 3.177, 16.185], [6.196, 4.559, 20.092], [6.573, 7.929, 16.745], [9.753, 6.444, 19.898], [3.644, 5.253, 20.625], [3.619, 9.448, 17.004], [4.617, 4.558, 15.616], [7.084, 10.213, 17.763], [4.867, 9.33, 15.84], [8.571, 5.892, 13.646], [2.343, 5.43, 17.656], [8.621, 10.212, 17.037], [0.663, 6.895, 19.147], [2.718, 8.006, 16.868], [3.673, 1.218, 20.254]]}, "structure_after_r2SCAN": {"cell_angstrom": [10.5, 10.5, 31.0], "elements": "Si O O Si O O O O O O O O O O Si O O O O Si O Si O Si O O O Si O O Si O Si Si O O O O O Si O O Si Si Si Si Si O O O O O O Si Si O O O Si Si Si Si O O O O O O Si Si O O O O Hf O O Hf Hf O O Hf O O O O O Hf Hf O O Hf Hf O O Hf O O O O O Hf O O O Hf Hf Hf O O Hf O O O Hf O O O O O O O O Hf O Hf Hf Hf Hf O O O O O O O O Hf Hf Hf Hf O O O Na Tc O O O O Tc Tc O O O O O O O O O Na Tc O Tc O O O O O Tc O O O", "tags": "100111110011010010000000101011011001100100010100000110010011110011111001221221222221111112221121211121212221121212221122112211212111221212221111111111111111111111111111111111", "positions_angstrom": [[5.409, 5.211, 9.741], [6.033, 1.217, 6.149], [3.886, 8.082, 8.464], [3.24, 4.332, 11.614], [1.294, 1.172, 11.818], [0.257, 6.638, 11.63], [10.281, 0.382, 9.682], [6.8, 4.54, 10.267], [4.447, 2.524, 7.875], [1.002, 2.716, 5.112], [3.367, 2.844, 12.267], [7.604, 2.187, 11.086], [8.086, 0.843, 7.834], [1.32, 7.858, 9.486], [3.244, 1.565, 8.405], [6.092, 9.52, 7.681], [1.621, 4.483, 11.465], [9.304, 9.105, 7.883], [6.905, 5.936, 5.877], [1.547, 9.244, 5.716], [5.449, 5.414, 8.127], [9.769, 4.477, 8.344], [0.288, 3.91, 7.244], [2.596, 6.413, 5.838], [6.491, 0.048, 12.234], [10.462, 9.365, 5.436], [7.898, 10.154, 10.087], [6.982, 0.121, 6.851], [3.869, 5.578, 12.507], [4.085, 4.36, 10.213], [2.14, 1.703, 5.726], [9.306, 4.333, 11.443], [4.245, 7.032, 11.789], [4.805, 9.402, 8.652], [7.857, 9.764, 5.782], [8.875, 3.36, 9.101], [2.758, 7.63, 11.538], [8.753, 5.523, 7.654], [1.642, 5.239, 5.24], [2.863, 1.475, 11.534], [5.622, 3.816, 5.976], [9.032, 7.354, 5.82], [8.516, 5.862, 6.09], [7.783, 0.601, 11.419], [4.952, 2.414, 6.324], [0.108, 0.199, 11.302], [9.152, 8.893, 6.248], [4.192, 6.049, 5.819], [2.104, 0.169, 5.174], [2.278, 7.878, 5.134], [9.487, 4.816, 5.229], [2.892, 1.796, 9.942], [0.609, 9.198, 11.619], [5.515, 5.344, 6.492], [2.284, 7.912, 8.216], [5.224, 9.521, 10.189], [2.138, 6.531, 7.394], [2.01, 1.713, 7.363], [8.944, 10.376, 8.857], [1.228, 7.827, 11.086], [0.188, 5.124, 11.035], [8.114, 3.612, 10.521], [3.814, 0.082, 8.242], [1.738, 9.137, 7.319], [0.175, 5.235, 9.434], [9.239, 0.464, 12.138], [5.177, 6.634, 10.514], [3.824, 0.252, 11.992], [5.124, 9.787, 11.774], [0.465, 4.179, 5.654], [3.65, 2.209, 5.377], [4.978, 8.316, 12.497], [6.35, 9.667, 25.338], [1.103, 2.656, 25.355], [6.742, 7.877, 21.276], [1.103, 9.661, 25.343], [3.546, 6.153, 25.404], [1.205, 8.087, 21.211], [4.975, 2.656, 23.864], [8.79, 2.66, 25.401], [6.35, 2.663, 25.331], [-0.27, 9.661, 23.871], [8.792, 6.163, 25.395], [0.374, 6.249, 21.729], [8.864, 9.604, 17.796], [7.739, 9.652, 21.309], [4.966, 6.05, 17.91], [6.305, 4.652, 17.799], [6.517, 4.245, 21.238], [1.102, 6.163, 25.354], [3.546, 2.651, 25.399], [-0.268, 2.662, 23.88], [1.124, 4.397, 21.305], [7.718, 2.654, 21.516], [9.115, 4.411, 23.586], [3.918, 9.613, 20.149], [1.139, 7.909, 23.392], [-0.099, 9.711, 21.768], [5.257, 9.631, 21.748], [8.49, 7.761, 19.978], [6.387, 7.91, 23.386], [9.276, 9.8, 19.852], [9.113, 7.912, 23.58], [2.933, 7.623, 20.279], [1.142, 4.413, 23.398], [7.645, 7.911, 24.968], [2.394, 0.904, 24.977], [6.58, 0.866, 21.206], [8.352, 3.46, 14.145], [6.388, 4.419, 23.382], [1.331, 0.87, 21.278], [3.546, 9.653, 25.402], [7.776, 5.897, 21.135], [8.792, 9.661, 25.394], [7.642, 0.911, 24.966], [6.386, 0.912, 23.38], [-0.054, 0.983, 19.815], [5.238, 6.046, 21.621], [9.114, 0.914, 23.582], [3.859, 0.904, 23.58], [2.493, 9.676, 21.616], [7.91, 0.994, 19.613], [3.864, 4.407, 23.589], [2.394, 7.903, 24.977], [5.128, 2.678, 21.709], [4.21, 6.191, 19.81], [7.642, 4.411, 24.969], [3.779, 2.537, 20.022], [4.976, 9.657, 23.869], [-0.072, 2.65, 21.714], [2.401, 2.652, 21.441], [7.695, 4.095, 19.286], [1.138, 0.916, 23.392], [3.862, 7.905, 23.586], [3.467, 9.11, 18.115], [6.352, 6.162, 25.348], [-0.529, 4.498, 20.071], [-0.267, 6.162, 23.877], [4.981, 6.157, 23.874], [2.398, 4.404, 24.982], [9.137, 2.562, 20.013], [7.917, 6.155, 17.993], [5.477, 7.975, 19.793], [7.918, 0.881, 15.778], [1.349, 5.903, 15.051], [8.018, 5.073, 14.456], [6.887, 5.201, 15.855], [5.435, 3.058, 16.89], [3.844, 1.454, 15.156], [0.45, 8.742, 19.526], [1.065, 3.216, 17.217], [4.544, 2.971, 15.312], [1.591, -0.056, 16.447], [5.619, 3.222, 14.052], [-0.434, 2.761, 17.98], [2.505, 2.847, 18.166], [5.13, 0.913, 19.83], [-0.988, 5.82, 14.794], [7.594, 8.617, 15.461], [1.102, 2.548, 15.683], [5.204, 4.149, 19.588], [5.509, 7.7, 16.333], [8.891, 6.042, 19.425], [2.706, 4.852, 20.184], [2.542, 9.071, 16.619], [3.35, 4.187, 15.29], [6.097, 9.936, 17.289], [3.697, 8.941, 15.366], [7.295, 5.807, 13.121], [1.007, 4.898, 17.035], [7.634, 9.919, 16.564], [-0.125, 6.526, 18.845], [1.567, 7.676, 16.518], [2.716, 0.786, 19.769]]}, "run_times": ["melt and quench of 2 cells with the learned potential PET-MAD, 64 runs (174 atoms): 2,402 to 5,936 s each on 4 vCPUs (AMD EPYC, Intel Xeon).", "r²SCAN relaxation, 128 runs (174 atoms): 200 to 1,229 s each on 16 vCPUs (AMD EPYC, Intel Xeon).", "HSE06 single point, 3 runs (174 atoms): 1,116 to 1,695 s each on 16 vCPUs (Intel Xeon)."]}